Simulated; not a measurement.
{"formula": "YCu6Ga6", "space_group": "Immm", "property": "optical response and colour of a metal", "method": {"name": "r²SCAN", "program": "dft", "known_error": "In our tests on 21 metals, its reflectance near 633 nm missed the measured one by 4 percentage points in the median, but by 19 to 28 in copper, TiN and AuAl₂, and in an earlier test by 38 in VN."}, "notes": ["The spectrum is that of independent particles, without local fields or spin–orbit coupling. The free electrons' damping isn't calculated, but taken as 0.1 eV. The transitions between bands are smeared by 0.1 eV, and their lifetimes, which would smooth peaks and dips, are left out.", "A reflectance is a flat surface's at normal incidence, and the colour is that of its mirror reflection in daylight. They and ε are means over polarisations. The film is free-standing and has that mean ε, and the sunlight is AM1.5G. The sphere is far smaller than the wavelength, and a value for a range is a mean over photon energy.", "r²SCAN puts the filled d bands of Cu too high, so any transitions from them begin too low, in a true metal by some tenths of an eV.", "The lowest plasmon is taken as the first energy at which ε₁ rises through zero with an ε₂ under 2, or under 5 if that zero is sharp. The strongest peak of energy loss can lie far higher. Over 8 eV ε₁ often grazes zero, so the plasmon can be many eV wide, and another zero could have counted. Its energy hasn't been tested against measurement."], "structure": {"cell": {"a": 5.117, "b": 8.429, "c": 8.622}, "sites": [["Y", "2a", 0, 0, 0], ["Cu", "4h", 0, 0.2664, 0.5], ["Cu", "8k", 0.25, 0.25, 0.25], ["Ga", "4g", 0, 0.3474, 0], ["Ga", "4i", 0, 0, 0.3482], ["Ga", "4j", 0.5, 0, 0.1957]], "relaxed_in": "r²SCAN", "starting_structure": "a calculated one from the Alexandria database"}, "values": {"unscreened_plasma_energy_of_free_electrons_eV": 5.61, "least_unscreened_plasma_energy_over_polarisations_eV": 5.21, "polarisation_of_plasmon_and_onset": "along a", "lowest_plasmon_eV": 14.85, "interband_onset_eV": null, "reflectance_percent": {"450 nm": 62, "550 nm": 60, "633 nm": 60, "650 nm": 60}, "permittivity_at_633_nm": {"ε1": -2.9, "ε2": 26}, "interband_ε2": {"0.5 eV": 61, "0.75 eV": 38, "1 eV": 35, "1.25 eV": 33, "1.5 eV": 27, "2 eV": 25, "3 eV": 17, "5 eV": 7.6}, "plasmonic_quality_−ε1/ε2_at_633_nm": 0.11, "colour_CIELAB": {"L*": 82, "a*": 0, "b*": -2, "C*": 2}, "sunlight_absorbed_by_an_opaque_piece_percent": 35, "daylight_through_a_10_nm_film_percent": 17, "width_of_hyperbolic_range_eV": 0.0, "absorption_of_a_small_sphere_in_water_um2_per_um3": {"400 to 700 nm": 12, "700 to 1350 nm": 4.6}, "mean_interband_ε2_from_800_to_2500_nm": 37}, "ground_state": {"method": "r²SCAN", "program": "dft", "energy_above_hull_meV_per_atom": 0, "magnetic_order": "none"}, "notes_on_the_results": {"notes": ["The free electrons' plasma energy is 5.61 eV (6.2 along a, 5.3 along b and 5.2 along c). The plasmon is given for light polarised along a, where the crystal conducts best. With the transitions between bands, the lowest plasmon lies at 14.85 eV, where that polarisation's ε₁ rises through zero and ε₂, with the free electrons' part, is 0.66.", "For light polarised along a, the ε₂ of the transitions between bands is already over 1 at 0.3 eV, the lowest energy that is looked at, so no onset is given. A clear window, in which it stays under 1 just above the plasmon, is looked for only where the plasmon lies under 5 eV.", "At 633 nm, by axis, ε is −7.2 + 27i along a, 3.2 + 27i along b and −4.8 + 26i along c. Depending on the polarisation, it reflects 64% along a, 56% along b and 61% along c, a contrast of 7 points by the unrounded values.", "The absorption of a small sphere of it in water has no strong, clear peak between 0.5 and 5 eV, but rises to 69 μm² per μm³ by 5 eV. The sphere's plasmon needs ε₁ near −3.5 and a small ε₂.", "From 1.29 eV to 2.48 eV, ε₁ is negative for one polarisation and positive for another. But to count as hyperbolic it has to be larger in size than ε₂ in both, and no such range is 0.05 eV wide. Within that stretch it comes nearest at 2.16 eV, where ε is −6.5 + 24i along a, 5.2 + 26i along b and −3.8 + 24i along c."]}, "run_times": {"this_property": ["r²SCAN single point with independent-particle optics (13 atoms, 320 k-points, 80-point k-mesh for the optics, 167 bands, k·p interpolation between the k-points): 1.8 min on 4 vCPUs (AMD EPYC)."]}}